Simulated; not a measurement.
{"fragment": "NHNH", "formula": "H2N2", "face": "HfN(100)", "about": "Part of a network of reactions for the thermal atomic layer deposition of HfN on itself. The slab was cut from the crystal at rev-vdW-DF2's lattice (a = 4.529 Å), and is 6.9 Å thick, with its lowest 50% of atoms held and Hf and N outermost. In rev-vdW-DF2 it had the lowest surface energy of 6 endings with the film's own formula, of 6 low-index faces that aren't polar, each in its smallest cell. In rev-vdW-DF2's tests of this slab with Cl, CO and an adatom, a finer k-mesh than the energies' moved an energy of adsorption by up to 0.02 eV (1.1%), a wider cell (where the site was the same) by 0.01 eV (0.6%), and more held layers by 0.07 eV (3.0%), where the percentages are of those energies' mean size. Its low work function can bring the program's warning of density in the vacuum, but 7.5 Å more vacuum moved the energies of NH₃, NH₂ and Br by at most 0.001 eV (0.1% of their binding). Vibrations are taken on a rigid slab, so by the reduced mass the stretch of a bond to one of its N, other than H's, can be a quarter or more too low.", "method": "Plane-wave PAW DFT. rev-vdW-DF2 made the structures and vibrations, from starts that learned potentials proposed, and r²SCAN+rVV10, optB88-vdW and RPBE are single points on those structures. optB88-vdW is close kin to rev-vdW-DF2, so their agreement shows little, and RPBE has no dispersion, so it binds large fragments too weakly. A star marks what is adsorbed. Each fragment is alone in its cell on a clean face, where a film that grows is crowded and rough. Energies are electronic, with no zero-point energy unless they say so. The slab is Hf40N40, with its lowest 40 atoms held, in a cell of 1.03 nm² by 22.5 Å, with a dipole correction. Its k-mesh is 2×2 shifted for structures and 3×3 for energies, which are extrapolated from a Gaussian smearing of 0.2 eV. Each energy had a search for lower electronic states. rev-vdW-DF2's also tested for a magnet, and the other methods have spin only where it found one. Free molecules and solids were relaxed in rev-vdW-DF2 too, in cells and meshes of their own, and each method has one cutoff for them and the slab. Atoms count as bonded within 1.22 times the sum of their covalent radii plus 0.1 Å, and hollows of different stacking aren't told apart. Wavenumbers are with the slab held still, so by the reduced mass the stretch of a bond to one of its atoms is too low, by up to about half where that atom is much the lighter.", "search": "The learned potential PET-MAD relaxed 40 starts, which were made by docking it at random sites. It then tried 16 changes to the lowest. Another learned potential relaxed 96 more starts. DFT relaxed 2 of the proposed structures.", "known_errors": ["Against 9 binding energies of H, O and small molecules on Ru, Rh and Ir, derived from measurements, the mean absolute error was 0.33 eV (29% of the mean size) in rev-vdW-DF2, 0.49 (43%) in r²SCAN+rVV10, 0.33 (29%) in optB88-vdW and 0.29 (25%) in RPBE. In rev-vdW-DF2, all of them were too strong. RPBE's error is mostly that of NH₃ and two alkanes, which it binds too weakly or not at all. In rev-vdW-DF2, 7 differences between them of over 0.2 eV (0.61 on average) were 25% off, and 100% had the right sign. So rev-vdW-DF2 missed our pass mark (0.2 eV and 25%, with differences under 50% off and 85% right in sign). Trends between faces are barely tested. No measured case had a halogen, a precursor or a large ligand, or was on Mo or a compound.", "A random 75 early fragments were searched again, about three times as hard and from another seed. In rev-vdW-DF2 that found a state over 0.1 eV lower (3% of a mean formation energy) in 6 of them, by at most 0.8 eV. The larger ones among them had had about 50 to 65 starts on PET-MAD, where later ones have 112."], "adsorption_energy_eV": {"reaction": "NHNH(g) → NHNH*", "rev-vdW-DF2": -3.07, "r²SCAN+rVV10": -3.5, "optB88-vdW": -3.21, "RPBE": -2.42, "range": "1.08 eV, 35% of their mean size (0.43 eV without RPBE)", "signs": "agree"}, "formation_energy_eV": {"reaction": "2 NH3(g) → NHNH* + 2 H2(g)", "rev-vdW-DF2": 0.18, "r²SCAN+rVV10": 0.08, "optB88-vdW": -0.04, "RPBE": 0.84, "range": "0.88 eV, 309% of their mean size (0.22 eV without RPBE)", "signs": "differ"}, "desorption": {"about": "Whole, by detailed balance with an ideal gas, assuming that every collision sticks with no barrier, on 15 sites a nm². It may react sooner. The adsorbate's atoms vibrate harmonically on a rigid slab, with imaginary modes and those under 50 cm⁻¹ raised to that, which understates the entropy of what is loosely bound.", "°C": [200, 300, 400], "rev-vdW-DF2_zero_point_change_on_adsorbing_eV": 0.04, "free_energy_of_adsorption_at_10_Pa_eV": {"rev-vdW-DF2": [-1.82, -1.56, -1.32], "r²SCAN+rVV10": [-2.24, -1.99, -1.74], "optB88-vdW": [-1.96, -1.71, -1.46], "RPBE": [-1.16, -0.91, -0.66]}, "log10_rate_constant_per_s": {"rev-vdW-DF2": [-15.2, -9.6, -5.8], "r²SCAN+rVV10": [-19.7, -13.4, -8.9], "optB88-vdW": [-16.7, -10.9, -6.8], "RPBE": [-8.2, -3.9, -0.9], "range": [11.5, 9.5, 8.0], "range_without_RPBE": [4.5, 3.8, 3.1]}}, "in_rev-vdW-DF2": {"bonded": "N to 1 Hf (×2)", "bonds_to_the_slab_Å": {"N1–Hf(s)": [2.14], "N3–Hf(s)": [2.14]}, "own_bonds_Å": {"N1–H2": 1.02, "N1–N3": 1.4, "N3–H4": 1.02}, "bader_charge_e": -0.97, "bader_charges_e": {"N1": -0.81, "H2": 0.33, "N3": -0.81, "H4": 0.33}, "work_function_eV": {"clean": 2.87, "with_it": 2.73}, "d_band_centre_of_the_bonded_atoms_when_clean_eV": 1.44, "largest_move_of_a_slab_atom_Å": 0.23, "wavenumbers_cm-1": "149 256 291 339 364 430 483 980 1214 1396 3362 3387", "poses_and_their_eV_above_it_on_the_structures_mesh": [["N to 1 Hf (×2)", 0.0], ["N to 2 Hf (×2)", 0.48]], "structure_Å": "N1 0.00 0.00 2.05; H2 -0.13 0.36 3.00; N3 0.44 -1.33 2.05; H4 0.58 -1.68 3.00; Hf(s) -0.28 0.83 0.09; Hf(s) 0.72 -2.16 0.09"}, "run_times": ["a search for a fragment's poses with the learned potential PET-MAD (84 atoms): 233 s on 16 vCPUs (Intel Xeon).", "relaxations with a learned potential, and not DFT (84 atoms): 19 s on one shared H100.", "rev-vdW-DF2 relaxation of a slab, 3 runs (80 to 84 atoms): 41 to 115 s each on 16 vCPUs (AMD EPYC, Intel Xeon).", "rev-vdW-DF2 single point on a slab, with a search for lower electronic states, 3 runs (80 to 84 atoms): 29 to 1,844 s each on 16 vCPUs (AMD EPYC, Intel Xeon).", "r²SCAN+rVV10 single point on a slab, with a search for lower electronic states, 2 runs (80 to 84 atoms): 399 to 640 s each on 16 vCPUs (Intel Xeon).", "optB88-vdW single point on a slab, with a search for lower electronic states, 2 runs (80 to 84 atoms): 51 to 164 s each on 16 vCPUs (AMD EPYC, Intel Xeon).", "RPBE single point on a slab, with a search for lower electronic states, 2 runs (80 to 84 atoms): 51 to 85 s each on 16 vCPUs (AMD EPYC).", "rev-vdW-DF2 force constants of an adsorbate by finite differences in the DFT code (84 atoms): 379 s on 16 vCPUs (AMD EPYC)."]}